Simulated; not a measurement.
{"formula": "Sc2PdGa8", "space_group": "P4/mmm", "property": "relaxed structure and formation energy", "method": {"name": "r²SCAN", "program": "dft", "known_error": "On alloys and other crystals with few anions or none in our tests, it missed measured formation enthalpies by 0.05 eV per atom and volumes by 1.5% on average. Its competing phases and elements may have used any of our builds. Put on one zero, their energies agreed within 0.13 meV per atom in nine of ten, but about one magnetic run in fifty ended in another state."}, "notes": ["A learned potential took the relaxation's first steps, and DFT finished it. No distortion of lower symmetry was looked for, except any that an order of spins or orbitals brings, so the crystal may be unstable against one.", "The hull is built from a list of measured and predicted phases of these elements, in the same method. Most of those were relaxed by a learned potential and then loosely by DFT, which in a few left the potential's cell as it was.", "In our tests the cohesive energies of 22 transition metals missed by 0.4 eV per atom on average, and a compound carries its elements' errors in proportion.", "The states at the Fermi level are averaged over about 0.1 eV.", "A label such as Ga1 counts that element's sites, in the structure's order.", "The formation energy is relative to hcp Sc (ferromagnetic in r²SCAN, unlike the real metal; the moments lower that metal by about 40 meV per Sc atom), fcc Pd (ferromagnetic in r²SCAN, unlike the real metal; the moments lower that metal by about 10 meV per Pd atom) and α-Ga.", "Our list of phases has no other structure of this formula, so none was compared."], "structure": {"cell": {"a": 4.182, "c": 10.727}, "sites": [["Sc", "2g", 0, 0, 0.316], ["Pd", "1a", 0, 0, 0], ["Ga", "2e", 0, 0.5, 0.5], ["Ga", "2h", 0.5, 0.5, 0.3089], ["Ga", "4i", 0, 0.5, 0.1333]], "relaxed_in": "r²SCAN", "before_relaxation": {"source": "a calculated one from the Alexandria database", "space_group": "P4/mmm", "cell": {"a": 4.209, "c": 10.899}, "sites": [["Sc", "2g", 0, 0, 0.3156], ["Pd", "1a", 0, 0, 0], ["Ga", "2e", 0, 0.5, 0.5], ["Ga", "2h", 0.5, 0.5, 0.3101], ["Ga", "4i", 0, 0.5, 0.1342]]}}, "values": {"formation_energy_eV_per_atom": -0.497, "energy_above_hull_meV_per_atom": 2, "cohesive_energy_eV_per_atom": 3.67, "band_gap_eV": 0.0, "states_at_fermi_level_per_eV_per_atom": 0.3, "unenhanced_sommerfeld_coefficient_mJ_per_K2_per_mol_of_atoms": 0.72, "density_g_per_cm3": 6.67, "volume_Å3_per_atom": 17.06, "magnetic_order": "none", "dimensions_of_bonding": 3, "is_polar": false, "nearest_neighbours_Å": {"Pd–Ga": 2.53, "Ga–Ga": 2.81, "Sc–Ga": 2.87}, "neighbours": {"Sc": "12 Ga (4 at 2.87, 4 at 2.88 and 4 at 2.96 Å) and 1 Pd at 3.39 Å", "Pd": "8 Ga at 2.53 Å and 2 Sc at 3.39 Å", "Ga1": "4 Sc at 2.88 Å and 8 Ga (4 at 2.93 and 4 at 2.96 Å) [cuboctahedron]", "Ga2": "8 Ga (4 at 2.81 and 4 at 2.93 Å) and 4 Sc at 2.96 Å [cuboctahedron]", "Ga3": "2 Pd at 2.53 Å (111° apart), 7 Ga (2 at 2.81, 1 at 2.86 and 4 at 2.96 Å) and 2 Sc at 2.87 Å"}, "shortest_distances_of_other_pairs_Å": {"Sc–Sc": 3.95}, "lowest_mixture_of_other_formulas": [{"formula": "ScPdGa5", "space_group": "P4/mmm", "share_of_atoms": 0.636, "formation_energy_eV_per_atom": -0.491, "structure_is_by_analogy": true}, {"formula": "ScGa3", "space_group": "Pm-3m", "share_of_atoms": 0.364, "formation_energy_eV_per_atom": -0.513, "structure_is_from": "the Materials Project"}], "energy_above_that_mixture_meV_per_atom": 2}, "notes_on_the_results": {"notes": ["The relaxed crystal is itself among the listed phases, one from Alexandria.", "No lower state came from starting with parallel or opposed spins."]}, "run_times": {"relaxation_and_ground_state": ["The learned potential PET-MAD, first guess at the structure, which DFT may not use (11 atoms): 12 s on 4 vCPUs (AMD EPYC).", "r²SCAN single point, 8 runs (11 atoms): from 9 s (200 k-points, light settings) to 22 s (196 k-points, spin-polarised, light settings) on 4 vCPUs (AMD EPYC), summing to 1.8 min.", "r²SCAN single point, 4 runs (22 atoms, spin-polarised, light settings): from 11 s (100 k-points) to 17 s (108 k-points) on 16 vCPUs (AMD EPYC), summing to 54 s.", "r²SCAN relaxation (11 atoms, 196 k-points, 5 steps): 8 s on 16 vCPUs (AMD EPYC).", "r²SCAN single point with band energies (11 atoms, 256 k-points, bands at 126 k-points): 9 s on 16 vCPUs (AMD EPYC).", "Together these used 27 vCPU-minutes."]}}